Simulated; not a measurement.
{"formula": "RuPSe", "space_group": "P2_1/c", "property": "refractive index and optical absorption", "method": {"name": "r²SCAN by independent particles, moved to HSE06's gap, without excitons, local fields, phonons or spin–orbit coupling", "program": "dft", "known_error": "In our tests on 54 crystals with direct gaps over 1.2 eV, it missed the refractive index measured below the gap by 3% on average, while Abbe numbers were about a quarter too high, and absorption near the edge was often only half the measured."}, "notes": ["The onsets share the error of HSE06's gap. In our tests on 13 compounds of Ru, Rh or Os without moments, to which it gave under 2.3 eV, HSE06's gap was always wider than the measured one, by 0.35 eV on average.", "Coordinates of k are in the reciprocal axes of the conventional cell."], "caution": "Some of these results are doubtful; see the notes after them.", "values": {"refractive_index_at_long_wavelengths": 4.06, "electronic_permittivity": 16.4, "refractive_index_at_589_nm": 4.5, "refractive_index_at_589_nm_by_polarisation": {"along b": 3.98, "at 12° from c": 4.31, "at 10° from a": 5.13}, "birefringence_at_long_wavelengths": 0.099, "birefringence_at_589_nm": 1.15, "abbe_number": null, "onset_of_direct_absorption_at_1_per_μm_eV": 1.56, "onset_above_band_gap_eV": 0.74, "onset_of_direct_absorption_at_10_per_μm_eV": 1.66, "direct_absorption_at_589_nm_per_μm": 18, "efficiency_of_an_ideal_solar_cell_0.5_μm_thick_by_direct_absorption_percent": 13.0}, "structure": {"cell": {"a": 5.936, "b": 5.948, "c": 6.017, "beta": 112.02}, "sites": [["Ru", "4e", 0.2355, 0.0099, 0.2102], ["P", "4e", 0.3553, 0.1283, 0.6202], ["Se", "4e", 0.1657, 0.6235, 0.308]], "relaxed_in": "r²SCAN", "starting_structure": "a calculated one from the Materials Project"}, "ground_state": {"method": "r²SCAN", "program": "dft", "energy_above_hull_meV_per_atom": 157, "magnetic_order": "none"}, "notes_on_the_results": {"notes": ["Every transition is moved up by 0.53 eV, which makes the least direct gap 1.49 eV, as in HSE06. The band gap in HSE06 is 0.82 eV, and without phonons nothing is absorbed between the two.", "The transition across r²SCAN's least direct gap, at a point near k = (0.44, 0, −0.11), is forbidden or nearly so: its Kane energy 2|p|²/m is under 0.01 eV. The first transition at that point whose mean Kane energy is 1 eV or more lies 1.20 eV higher.", "Some polarisation reaches 1 per μm at 1.54 eV, and at 1.71 eV all of them do, a spread of 0.17 eV.", "Up to 8 eV, the mean ε₂, smoothed, has a peak of 24 at 4.4 eV.", "Light of 589 nm lies above the direct gap, so the index there is the real part of a complex one, which we haven't tested and which can change fast with the wavelength. The mean index doesn't rise from 656 nm to 486, where it is 4.82 and 4.60, so it has no Abbe number.", "Sunlight (AM1.5G) offers 53.4 mA/cm² above the band gap of 0.82 eV, of which a film 500 nm thick on a mirror, with no reflection at its front, absorbs 27.4. With only the radiative loss of a perfect absorber with that gap, a film's efficiency would be 13.0%. That counts only direct absorption. With so indirect a gap a real film also absorbs with a phonon's help, as silicon does, and could be far more efficient.", "The remaining notes are on the crystal's structure and ground state.", "The crystal lies 157 meV per atom above another structure of this formula, one from our own calculations in space group P2_1/c too but with its atoms arranged differently.", "In r²SCAN, a gap as narrow as this crystal's is often half the real one, or less."]}, "run_times": {"this_property": ["HSE06 single point with band energies (12 atoms, 80 k-points, bands at 3 k-points): 1.9 min on 16 vCPUs (Intel Xeon).", "HSE06 single point (12 atoms, 80 k-points): 68 s on 16 vCPUs (AMD EPYC).", "r²SCAN single point with independent-particle optics, 2 runs (12 atoms, 180 k-points): 21 s (1 k-point for the optics, 37 empty bands) and 6.5 min (61 empty bands) on 4 vCPUs (AMD EPYC).", "Together these used 75 vCPU-minutes."]}}